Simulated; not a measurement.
{"formula": "NaVSi2O6", "space_group": "C2/c", "property": "the elastic constants, and the bulk, shear and Young's moduli", "method": {"name": "small strains, starting from the crystal as relaxed in r²SCAN", "program": "VASP 6.6.1", "run_in": "r²SCAN", "as_run": ["VASP strained the relaxed crystal, in r²SCAN."], "in_general": "The cell is strained slightly along each independent direction, its atoms are relaxed, and the elastic constants are read from the stresses, in the ground state's own method and magnetic order. The moduli are Hill's means for a dense polycrystal at 0 K. They say how a perfect crystal gives at first, and nothing of when it yields or breaks. Our DFT code, VASP or ABINIT gives the forces and stresses, and our own scripts fit the constants to them. Outside our DFT code they also relax the atoms, and they correct VASP's stress for its cutoff."}, "notes": ["VASP strained the relaxed crystal, in r²SCAN."], "values": {"bulk_modulus_in_GPa": 125, "shear_modulus_in_GPa": 75, "Young's_modulus_in_GPa": 188}, "structure": {"cell": {"a": 9.657, "b": 8.7, "c": 5.293, "beta": 106.61}, "sites": [["Na", "4e", 0, 0.1984, 0.25], ["V", "4e", 0, 0.5928, 0.25], ["Si", "8f", 0.208, 0.0913, 0.7584], ["O", "8f", 0.1164, 0.4183, 0.1479], ["O", "8f", 0.1369, 0.2579, 0.6904], ["O", "8f", 0.1473, 0.01, 0.9855]], "relaxed_in": "r²SCAN", "starting_structure": "a measured one from the Crystallography Open Database"}, "notes_on_the_results": {"notes": ["Elastic constants in GPa (atoms relaxed under strains of about 1%, x along a and y in the plane of a and b): C₁₁ = 232, C₁₂ = 93.4, C₁₃ = 54.6, C₂₂ = 210, C₂₃ = 62.3, C₃₃ = 288, C₄₄ = 69.5, C₅₅ = 51.9, C₆₆ = 99.2, C₁₅ = 13.8, C₂₅ = 17.2, C₃₅ = 16.3, C₄₆ = −3.6.", "A polycrystal, by Hill's mean: bulk modulus 125 GPa, shear modulus 75.3 GPa, Young's modulus 188 GPa, Poisson's ratio 0.25."]}, "run_times": {"this_calculation": ["The learned potential PET-OMat, finite-difference Hessian to precondition DFT's relaxation, 9 runs (20 atoms): 11 to 18 s each on 4 vCPUs, summing to 2.0 min.", "VASP, r²SCAN relaxation in a fixed cell for the elastic constants, 5 runs (20 atoms, 90 k-points, spin-polarised): from 16 min (2 steps) to 29 min (4 steps) on 16 vCPUs, summing to 1.9 h.", "VASP, r²SCAN relaxation in a fixed cell for the elastic constants, 4 runs (20 atoms, 90 k-points, spin-polarised): from 16 min to 24 min (both of those: 4 steps) on 32 vCPUs, summing to 74 min.", "Together these used 70 vCPU-hours."]}}